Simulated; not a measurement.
{"formula": "Tl2Cr3Te6", "space_group": "C2/m", "property": "band gap", "method": {"name": "HSE06, without phonons or spin–orbit coupling", "program": "dft", "known_error": "In our tests HSE06 left no gap in two magnets that are measured to have one of about 1 eV or more."}, "notes": ["The calculation keeps the crystal's symmetry, so it could miss a gap that needs orbitals or charges to order, or atoms to pair.", "The remaining notes are on the crystal's structure and ground state.", "r²SCAN+rVV10 can give a metal moments that are too large, or that the real one lacks, and can choose the wrong order."], "caution": "The crystal's structure or ground state is in some doubt; see the notes after the results.", "values": {"band_gap_eV": 0.0}, "structure": {"cell": {"a": 6.92, "b": 12.016, "c": 8.123, "beta": 106.89}, "sites": [["Tl", "4g", 0, 0.1644, 0], ["Cr", "2c", 0, 0, 0.5], ["Cr", "4h", 0, 0.3295, 0.5], ["Te", "4i", 0.2711, 0, 0.3116], ["Te", "8j", 0.2329, 0.1657, 0.6919]], "relaxed_in": "r²SCAN+rVV10", "starting_structure": "a calculated one from the Alexandria database"}, "ground_state": {"method": "r²SCAN+rVV10", "program": "dft", "energy_above_hull_meV_per_atom": 9, "band_gap_eV": 0.0, "band_gap_with_spin_orbit_eV": 0.0, "magnetic_order": "ferromagnetic", "kind_of_order_is_decided_in_this_method": false}, "notes_on_the_results": {"notes": ["Neither spin has a gap at the Fermi level in HSE06.", "The remaining notes are on the crystal's structure and ground state.", "The magnetic order is undecided, since the lowest states are too close to rank with confidence."]}, "run_times": {"this_property": ["HSE06 single point with band energies (11 atoms, 48 k-points, bands at 9 k-points, spin-polarised): 2.2 min on 16 vCPUs (Intel Xeon).", "HSE06 single point with band energies (11 atoms, 48 k-points, bands at 9 k-points, spin-polarised): 66 s on 32 vCPUs (Intel Xeon).", "PBEsol+U single point, 6 runs (11 atoms, 12 k-points, spin-polarised): 9 to 14 s each on 4 vCPUs, summing to 63 s.", "PBEsol+U search for the lowest filling of the orbitals (11 atoms, 12 k-points, spin-polarised, light settings): 1.7 min on 4 vCPUs (AMD EPYC).", "Together these used 82 vCPU-minutes."]}}